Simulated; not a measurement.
{"material": "HfO2 with Al on 12.5% of the cation sites and compensating vacancies on 3.12% of the O sites, with the dopants filling adjacent cation planes in turn, normal to the polar phase's a axis, stress-free", "series": ["HfO2 with 4 Al on cation sites and 2 anion vacancies, in a cell of 32 formula units, stress-free: the dopants' arrangement changes", "HfO2 with 4 X on cation sites and 2 anion vacancies, in a cell of 32 formula units, with the dopants filling adjacent cation planes in turn, normal to the polar phase's a axis, stress-free: the element X changes"], "method": "Plane-wave PAW DFT in our DFT code, with static nuclei, in a neutral periodic cell of 32 formula units, Hf28Al4O62. Structures were searched with the learned potential PET-MAD, which also proposed the steps, and relaxed on r²SCAN+rVV10's forces at the k-point (¼, ¼, ¼). Values in r²SCAN, PBEsol and LDA are each relaxed again in that functional, on its own lattice, and HSE06's are single points on the r²SCAN+rVV10 structures. Energies, gaps and charges are taken on four k-points that include Γ, after a search for lower electronic states, which also tries spin in the main method, and in the others if the gap is narrow. A gap is between the last filled and the first empty level there, a defect's included. The smooth cutoff is centred at 570 eV, or 510 eV in HSE06. The cell's edges are free and its angles held. The polar phase's long axis is a, its polar and spacer layers alternate along b, and its polar axis is c. Space groups are those of the pure oxides. The starting state was tested for a plateau by relaxing its atoms further, towards 0.001 eV/Å, and then its cell if they moved, and any fall of over 0.5 meV per formula unit was kept. The reversed states and any minimum on a route weren't tested so. Coordinations are Hoppe's effective ones, with their weighted bond lengths. The dopants' and vacancies' sites aren't searched again in the reversed state, so it can differ in energy. Uniform reversal is a climbing elastic band on which the rows of anions along c are held in step, as is the ions' net shift along a and b. The atoms are otherwise free. A barrier is its top over the starting state. That top wasn't tested for a second unstable direction, so a lower way may lie beside it. The polarisation is half the charge that a reversal moves along c, by Berry phases. Those phases, and the images' and the reversed state's energies, are at (¼, ¼, ¼). The steepest slope is the field along c at which the band's own path would run downhill throughout. Nothing is relaxed in a field, so it only estimates the intrinsic coercive field. Real films switch by nuclei and moving walls, at lower fields. The free path holds no atoms, and its barrier depends on the cell's size. It was searched with PET-MAD, on which its way between the saddles rests. The other methods have only the saddle that is highest in the main one.", "known_errors": ["The checks against measurements give mean differences, for r²SCAN+rVV10 unless another method is named. Our marks were set beforehand. A value's is in brackets, and changes between compositions or stresses have to be within 50% of their size, with 80% going the right way.", "The polarisation by the tetragonal route, against spontaneous ones inferred from Y-doped HfO2 films: 12% off on 3 values (mark 20%). This met our marks.", "That polarisation, against √3 times the remanent one of (111) HfO2 films with Ce, Y or Zr: 2.1 times as large on 5 values (mark 20%); the changes are 46% off; 2 of 2 go the right way. This missed our marks. A remanent value counts only the part of a film that is polar and switches.", "The steepest slope of a uniform reversal's energy against its polarisation, on the route where it's least, against the coercive fields along c of (111) HfO2 films with Ce, Y or Zr: 7.7 times as large on 5 values (mark 50%). This missed our marks. Films switch by nuclei and moving walls.", "Barriers have no measured values. Other dopants weren't checked, nor the effects of vacancies or strain.", "VASP's r²SCAN+rVV10 differs by 4% on 22 barriers (of 74 meV per formula unit on average).", "In undoped crystals, on 24 barriers (of 106 meV per formula unit on average), the differences from the RPA are 5% for r²SCAN+rVV10, 7% for r²SCAN, 5% for PBEsol, 9% for LDA and 12% for HSE06.", "The free path is searched twice, the second time harder, and the lower sound one is kept. ", "Our DFT code warns that the Berry phases' mesh is coarse, but 2×2×4 k-points changed 15 polarisations by 0.3% at most.", "Another quasi-random arrangement of the dopants changed 48 uniform barriers by 11% on average, and 37 meV per formula unit at most."], "doubts": ["Some of these results are doubtful; see the notes after them."], "starting_state": {"r²SCAN+rVV10": {"a_b_c_A": [5.236, 4.985, 5.039], "volume_per_cation_site_A3": 32.88, "by_element": {"Al": {"coordination": 4.8, "bond_A": 1.873, "bader_charge_e": 2.59}, "Hf": {"coordination": 6.4, "bond_A": 2.116, "bader_charge_e": 2.73}, "O": {"coordination": 3.2, "bond_A": 2.082, "bader_charge_e": -1.4}}, "mean_anion_shifts_from_fluorite_A": {"tetragonal_along_a": 0.37, "polar_along_c": 0.184, "antipolar_along_c": 0.257}}, "gap_eV": {"r²SCAN+rVV10": 4.64, "HSE06": 5.84}}, "uniform_reversal": {"by the tetragonal structure": {"motion": "The threefold oxygens go back through their fluorite sites, and the same layers end polar.", "barrier_meV_per_formula_unit": {"r²SCAN+rVV10": 54.3, "r²SCAN": 49.7, "HSE06": 46.5}, "polarisation_uC_per_cm2": {"r²SCAN+rVV10": 35.8, "r²SCAN": 30.3, "PBEsol": 36.6, "LDA": 41.6}, "steepest_slope_as_a_field_there_and_back_MV_per_cm": {"r²SCAN+rVV10": [19.6, 36.2], "r²SCAN": [18.5, 38.8], "PBEsol": [18.8, 34.1], "LDA": [22.0, 27.5]}, "reversed_state's_energy_meV_per_formula_unit": {"r²SCAN+rVV10": 19.8, "r²SCAN": 18.8, "PBEsol": 18.6, "LDA": 14.6}, "r²SCAN+rVV10": {"tetragonal_minimum": "a distorted one, in which only 33% of the Hf and Zr that could have eight bonds keep them", "note": "A structure on the way lies below both polar states, so they're only metastable against it.", "anions'_mean_travel_against_the_cations_A": 0.394, "effective_charge_of_an_anion_over_that_travel_e": -1.92, "images": {"charge_switched_uC_per_cm2": [0.0, 4.1, 6.6, 10.6, 16.5, 21.4, 25.5, 27.7, 31.2, 34.3, 38.6, 42.4, 43.4, 46.2, 52.8, 57.8, 61.8, 63.8, 66.1, 68.4, 71.5], "energy_meV_per_formula_unit": [0.0, 6.6, 16.1, 19.3, 13.3, 2.6, -2.6, 4.4, 12.5, 21.8, 38.7, 47.1, 40.8, 38.0, 47.5, 52.2, 53.4, 54.4, 45.9, 27.8, 19.8], "largest_force_left_eV_per_A": 0.07}}, "top": {"r²SCAN+rVV10": {"a_b_c_A": [5.257, 5.021, 5.043], "volume_per_cation_site_A3": 33.28, "by_element": {"Al": {"coordination": 4.2, "bond_A": 1.831, "bader_charge_e": 2.58}, "Hf": {"coordination": 6.2, "bond_A": 2.108, "bader_charge_e": 2.73}, "O": {"coordination": 3.0, "bond_A": 2.068, "bader_charge_e": -1.4}}, "mean_anion_shifts_from_fluorite_A": {"tetragonal_along_a": 0.369, "polar_along_c": -0.167, "antipolar_along_c": -0.174}}, "gap_eV": {"r²SCAN+rVV10": 4.65, "HSE06": 5.81}}}, "with the layers changing roles": {"motion": "The spacer layers turn polar as the polar ones turn into spacers. Halfway is the Pbcn structure, or the tetragonal one where the antipolar shift vanishes.", "barrier_meV_per_formula_unit": {"r²SCAN+rVV10": 42.8, "r²SCAN": 26.0, "PBEsol": 43.2, "HSE06": 25.3}, "HSE06_along_the_band": {"about": "The r²SCAN+rVV10 top is image 8, where the start is 0. HSE06 was run on each inner image whose r²SCAN+rVV10 energy over the start is positive and exceeds 80% of HSE06's at that top, and its highest counts as its top. Its own path wasn't relaxed.", "energy_by_image_meV_per_formula_unit": {"2": 9.0, "3": 5.6, "4": 0.0, "5": -7.7, "6": -4.9, "7": 6.9, "8": 19.7, "9": 25.3, "10": 24.7, "11": 24.7, "the band's end": 25.1}}, "polarisation_uC_per_cm2": {"r²SCAN+rVV10": 37.7, "r²SCAN": 33.5, "PBEsol": 38.5, "LDA": 41.6}, "steepest_slope_as_a_field_there_and_back_MV_per_cm": {"r²SCAN+rVV10": [10.1, 7.4], "r²SCAN": [9.5, 8.9], "PBEsol": [10.0, 6.1]}, "reversed_state's_energy_meV_per_formula_unit": {"r²SCAN+rVV10": 17.8, "r²SCAN": 21.5, "PBEsol": 17.7, "LDA": 14.7}, "no_field": "In LDA the band takes another way, or is too irregular for one.", "antipolar_shift_near_halfway_A": {"r²SCAN+rVV10": 0.36, "r²SCAN": 0.37, "PBEsol": 0.36, "LDA": 0.13}, "r²SCAN+rVV10": {"anions'_mean_travel_against_the_cations_A": 0.412, "effective_charge_of_an_anion_over_that_travel_e": -1.94, "images": {"charge_switched_uC_per_cm2": [0.0, 8.1, 17.0, 26.0, 28.8, 32.2, 36.3, 40.5, 47.5, 55.8, 65.6, 71.6, 75.4], "energy_meV_per_formula_unit": [0.0, 9.4, 27.3, 36.2, 35.4, 32.8, 34.1, 39.3, 42.9, 39.5, 29.1, 22.7, 17.8], "largest_force_left_eV_per_A": 0.03}}, "top": {"r²SCAN+rVV10": {"a_b_c_A": [5.41, 4.956, 5.082], "volume_per_cation_site_A3": 34.06, "by_element": {"Al": {"coordination": 4.8, "bond_A": 1.875, "bader_charge_e": 2.58}, "Hf": {"coordination": 5.8, "bond_A": 2.086, "bader_charge_e": 2.73}, "O": {"coordination": 2.9, "bond_A": 2.055, "bader_charge_e": -1.4}}, "mean_anion_shifts_from_fluorite_A": {"tetragonal_along_a": 0.452, "polar_along_c": -0.083, "antipolar_along_c": 0.299}}, "gap_eV": {"r²SCAN+rVV10": 4.61, "HSE06": 5.84}}}, "across the cation planes": {"motion": "The threefold oxygens go on through a plane of cations, by the Pbcm structure. That moves charge the opposite way to the other two routes.", "barrier_meV_per_formula_unit": {"r²SCAN+rVV10": 187.5, "r²SCAN": 204.7, "PBEsol": 183.5, "LDA": 176.5, "HSE06": 220.0}, "polarisation_uC_per_cm2": {"r²SCAN+rVV10": 82.7, "r²SCAN": 84.4, "PBEsol": 82.1, "LDA": 81.5}, "steepest_slope_as_a_field_there_and_back_MV_per_cm": {"r²SCAN+rVV10": [17.5, 12.6], "r²SCAN": [18.5, 13.1], "PBEsol": [17.2, 12.8], "LDA": [17.7, 12.9]}, "reversed_state's_energy_meV_per_formula_unit": {"r²SCAN+rVV10": 42.8, "r²SCAN": 48.1, "PBEsol": 43.2, "LDA": 40.7}, "r²SCAN+rVV10": {"anions'_mean_travel_against_the_cations_A": 0.869, "effective_charge_of_an_anion_over_that_travel_e": -2.01, "images": {"charge_switched_uC_per_cm2": [0.0, 9.0, 20.0, 32.7, 47.6, 64.8, 85.1, 102.2, 118.9, 134.0, 147.8, 160.3, 165.3], "energy_meV_per_formula_unit": [0.0, 8.6, 39.9, 82.3, 129.7, 170.1, 187.5, 173.9, 137.2, 101.3, 72.8, 58.4, 42.8], "largest_force_left_eV_per_A": 0.05}}, "top": {"r²SCAN+rVV10": {"a_b_c_A": [5.188, 4.943, 4.965], "volume_per_cation_site_A3": 31.83, "by_element": {"Al": {"coordination": 5.0, "bond_A": 1.895, "bader_charge_e": 2.59}, "Hf": {"coordination": 6.2, "bond_A": 2.111, "bader_charge_e": 2.71}, "O": {"coordination": 3.0, "bond_A": 2.07, "bader_charge_e": -1.39}}, "mean_anion_shifts_from_fluorite_A": {"tetragonal_along_a": 0.351, "polar_along_c": 0.619, "antipolar_along_c": 0.638}}, "gap_eV": {"r²SCAN+rVV10": 3.84, "HSE06": 4.97}}}}, "easiest_uniform_route": {"r²SCAN+rVV10": "with the layers changing roles", "r²SCAN": "with the layers changing roles", "PBEsol": "with the layers changing roles", "HSE06": "with the layers changing roles"}, "lowest_free_path_found": {"search": "PET-MAD relaxed 14 paths, towards 3 reversed states. The one that was kept, by its r²SCAN+rVV10 top, began as the route with the layers changing roles, taken as a moving front. It has 2 high summits in PET-MAD, of which r²SCAN+rVV10 refined 1.", "barrier_meV_per_formula_unit": {"r²SCAN+rVV10": 22.2, "PBEsol": 21.3, "LDA": 27.5}, "PET-MAD": {"deepest_well_on_the_way_under_both_polar_states_meV_per_formula_unit": 6}, "r²SCAN+rVV10": {"barrier_eV_per_cell": 0.71, "barrier_over_the_lowest_uniform_one": 0.52, "rows_of_oxygen_at_the_top": {"under a fifth of the way": 1, "on their way": 5, "over four fifths of the way": 10}}, "top": {"r²SCAN+rVV10": {"a_b_c_A": [5.269, 4.99, 5.06], "volume_per_cation_site_A3": 33.26, "by_element": {"Al": {"coordination": 4.8, "bond_A": 1.873, "bader_charge_e": 2.58}, "Hf": {"coordination": 6.2, "bond_A": 2.107, "bader_charge_e": 2.73}, "O": {"coordination": 3.0, "bond_A": 2.071, "bader_charge_e": -1.4}}, "mean_anion_shifts_from_fluorite_A": {"tetragonal_along_a": 0.382, "polar_along_c": -0.14, "antipolar_along_c": 0.246}}, "gap_eV": {"r²SCAN+rVV10": 4.72, "HSE06": 5.93}}}, "changes": {"from": "HfO2 with Al on 12.5% of the cation sites and compensating vacancies on 3.12% of the O sites, stress-free", "the barrier to uniform reversal across the cation planes, in meV per formula unit": {"r²SCAN+rVV10": 9.3, "r²SCAN": 7.7, "PBEsol": 10.0, "LDA": 15.0, "HSE06": 5.0, "methods_agree_on_the_sign": "yes", "note": "In the other case a lower cell wasn't counted."}, "the barrier on the lowest free path found, in meV per formula unit": {"r²SCAN+rVV10": -50.3, "PBEsol": -47.9, "methods_agree_on_the_sign": "yes among these, but there is no value in r²SCAN and LDA", "note": "In the other case a lower cell wasn't counted. Its record lists a further doubt on this. The two paths lead to different reversed states, by different routes, which the methods can rank differently."}, "the polarisation that reverses across the cation planes, in μC/cm²": {"r²SCAN+rVV10": -0.5, "r²SCAN": -1.4, "PBEsol": -0.5, "LDA": -0.2, "methods_agree_on_the_sign": "too close to tell", "note": "In the other case a lower cell wasn't counted."}}, "r²SCAN+rVV10_structure_at_the_top_with_the_layers_changing_roles": {"cell_A": [[10.819, 0.0, 0.0], [0.0, 9.912, 0.0], [0.0, 0.0, 10.164]], "fractional_positions": {"Al": "0.0633 0.0351 0.0415; 0.0249 0.9732 0.5442; 0.9419 0.2791 0.2313; 0.9681 0.7333 0.7454", "Hf": "0.9846 0.2372 0.7545; 0.0155 0.5092 0.0071; 0.0161 0.4887 0.5128; 0.9734 0.7697 0.2723; 0.2415 0.9893 0.2730; 0.2177 0.9928 0.7753; 0.2744 0.2585 0.0149; 0.2634 0.2603 0.5323; 0.2131 0.4978 0.2661; 0.2225 0.5068 0.7654; 0.2765 0.7531 0.0147; 0.2619 0.7561 0.5170; 0.5258 0.9981 0.0216; 0.5147 0.0020 0.5133; 0.4726 0.2607 0.2736; 0.4815 0.2558 0.7713; 0.5274 0.4999 0.0180; 0.5192 0.4890 0.5283; 0.4802 0.7495 0.2745; 0.4795 0.7503 0.7639; 0.7307 0.9961 0.2687; 0.7236 0.9977 0.7562; 0.7792 0.2403 0.0031; 0.7872 0.2432 0.5020; 0.7278 0.4909 0.2787; 0.7450 0.4966 0.7672; 0.7640 0.7459 0.0269; 0.7691 0.7574 0.5223", "O": "0.1889 0.1177 0.1217; 0.1637 0.0982 0.6071; 0.0794 0.1130 0.8719; 0.0686 0.3850 0.1664; 0.1546 0.3716 0.4120; 0.1054 0.3623 0.6557; 0.1626 0.3877 0.9157; 0.1710 0.6127 0.1010; 0.0700 0.6171 0.3599; 0.1726 0.6007 0.5963; 0.0759 0.6239 0.8420; 0.0808 0.9099 0.1818; 0.1471 0.8998 0.4289; 0.0758 0.8629 0.6801; 0.1582 0.8937 0.9435; 0.4291 0.1434 0.1118; 0.3138 0.1459 0.3693; 0.4240 0.1467 0.6103; 0.3276 0.1396 0.8567; 0.3329 0.3761 0.1667; 0.4014 0.3785 0.4184; 0.3526 0.3878 0.6655; 0.4162 0.3721 0.9186; 0.4282 0.6428 0.1095; 0.3165 0.6508 0.3516; 0.4228 0.6474 0.6008; 0.3351 0.6376 0.8586; 0.3480 0.8765 0.1585; 0.3959 0.8841 0.4056; 0.3352 0.8740 0.6649; 0.4171 0.8732 0.9105; 0.6818 0.1032 0.1048; 0.5731 0.1025 0.3489; 0.6775 0.1028 0.5886; 0.5830 0.1107 0.8585; 0.5841 0.3769 0.1655; 0.6529 0.3591 0.4129; 0.6028 0.3717 0.6685; 0.6678 0.3772 0.9107; 0.6756 0.6012 0.1135; 0.5709 0.5956 0.3594; 0.6768 0.6035 0.6068; 0.5919 0.6146 0.8578; 0.5964 0.8656 0.1589; 0.6484 0.8661 0.4085; 0.5899 0.8748 0.6572; 0.6769 0.8835 0.9146; 0.9426 0.1526 0.0931; 0.8434 0.1504 0.3302; 0.9321 0.1215 0.5903; 0.8338 0.1344 0.8402; 0.8270 0.3754 0.1475; 0.9021 0.3837 0.3870; 0.8562 0.3702 0.6451; 0.9114 0.3778 0.8935; 0.9250 0.6505 0.1109; 0.8197 0.6526 0.3572; 0.9215 0.6330 0.6086; 0.8437 0.6562 0.8623; 0.8397 0.8792 0.1527; 0.9073 0.8896 0.4249; 0.8417 0.8584 0.6841"}}, "notes_on_the_results": {"doubts": ["In LDA the band with the layers changing roles settled on another way than in r²SCAN+rVV10, so its top (47.3 meV per formula unit) isn't counted as this route's barrier.", "The structure found as the free path's top lies no higher than an end of its path in r²SCAN (18.7 meV per formula unit) and HSE06 (14.2 meV per formula unit), so it's no top there, and isn't given as a barrier."]}, "run_times": ["tighter r²SCAN+rVV10 relaxations of the phases in our DFT code, 5 runs (94 atoms): 74 to 305 s each on 8 vCPUs (AMD EPYC, Intel Xeon).", "one route's r²SCAN+rVV10 relaxations and elastic bands in our DFT code, with starts and steps from PET-MAD, 4 runs (94 atoms): 2,292 to 6,062 s each on 8 vCPUs (Intel Xeon).", "a search for paths with PET-MAD, and its r²SCAN+rVV10 saddles in our DFT code, 2 runs (94 atoms): 1,573 to 2,672 s each on 16 vCPUs (AMD EPYC, Intel Xeon).", "r²SCAN+rVV10 single points in our DFT code, with a search for lower electronic states and Bader charges (94 atoms): 2,176 s on 8 vCPUs (Intel Xeon).", "the phases, bands and saddle relaxed again in r²SCAN, in our DFT code, with steps from PET-MAD (94 atoms): 4,218 s on 8 vCPUs (Intel Xeon).", "tighter r²SCAN relaxations of the phases in our DFT code (94 atoms): 240 s on 8 vCPUs (AMD EPYC).", "r²SCAN single points in our DFT code, with a search for lower electronic states (94 atoms): 1,412 s on 8 vCPUs (Intel Xeon).", "the phases, bands and saddle relaxed again in PBEsol, in our DFT code, with steps from PET-MAD (94 atoms): 1,504 s on 8 vCPUs (AMD EPYC).", "tighter PBEsol relaxations of the phases in our DFT code (94 atoms): 316 s on 8 vCPUs (Intel Xeon).", "PBEsol single points in our DFT code, with a search for lower electronic states (94 atoms): 240 s on 8 vCPUs (Intel Xeon).", "the phases, bands and saddle relaxed again in LDA, in our DFT code, with steps from PET-MAD (94 atoms): 7,205 s on 8 vCPUs (Intel Xeon).", "tighter LDA relaxations of the phases in our DFT code (94 atoms): 161 s on 8 vCPUs (AMD EPYC).", "LDA single points in our DFT code, with a search for lower electronic states (94 atoms): 244 s on 8 vCPUs (AMD EPYC).", "HSE06 single points in our DFT code, with a search for lower electronic states (94 atoms): 5,294 s on 16 vCPUs (Intel Xeon).", "r²SCAN+rVV10 single points in our DFT code, with a search for lower electronic states and Berry phases (94 atoms): 3,958 s on 8 vCPUs (Intel Xeon).", "r²SCAN single points in our DFT code, with a search for lower electronic states and Berry phases (94 atoms): 2,159 s on 8 vCPUs (AMD EPYC).", "PBEsol single points in our DFT code, with a search for lower electronic states and Berry phases (94 atoms): 1,463 s on 8 vCPUs (Intel Xeon).", "LDA single points in our DFT code, with a search for lower electronic states and Berry phases (94 atoms): 1,209 s on 8 vCPUs (Intel Xeon).", "HSE06 single points in our DFT code, with a search for lower electronic states, 2 runs (94 atoms): 13 to 109 s each on one H100."]}